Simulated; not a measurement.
{"formula": "Bi2SbTe3", "space_group": "P-3m1", "property": "electric field gradients and quadrupole couplings", "method": {"name": "r²SCAN+rVV10", "program": "dft", "known_error": "These runs use's own PAW data, which differ from the ground state's."}, "notes": ["Spin–orbit coupling is left out, which can move the gradients at and beside Bi, Sb and Te. In our tests it moved some heavy elements' by next to nothing, and Bi's in Bi₂Se₃ by over half."], "caution": "Some of these results are doubtful; see the notes after them.", "values": {"sites": {"Bi1": {"Vzz_1e21_V_per_m2": 3.48, "asymmetry": 0.0, "Vzz_axis": "along c", "isotope": "209Bi", "quadrupole_coupling_size_MHz": 35.5, "highest_NQR_line_MHz": 5.91}, "Bi2": {"Vzz_1e21_V_per_m2": 4.42, "asymmetry": 0.0, "Vzz_axis": "along c", "isotope": "209Bi", "quadrupole_coupling_size_MHz": 45.1, "highest_NQR_line_MHz": 7.52}, "Sb": {"Vzz_1e21_V_per_m2": null}, "Te1": {"Vzz_1e21_V_per_m2": 0.57, "asymmetry": 0.0}, "Te2": {"Vzz_1e21_V_per_m2": 8.93, "asymmetry": 0.0}, "Te3": {"Vzz_1e21_V_per_m2": -7.73, "asymmetry": 0.0}}}, "structure": {"cell": {"a": 4.379, "c": 24.576}, "sites": [["Bi", "2d", "1/3", "2/3", 0.0341], ["Bi", "2d", "1/3", "2/3", 0.7869], ["Sb", "2c", 0, 0, 0.3745], ["Te", "2c", 0, 0, 0.142], ["Te", "2d", "1/3", "2/3", 0.2955], ["Te", "2d", "1/3", "2/3", 0.5587]], "relaxed_in": "r²SCAN+rVV10", "starting_structure": "a calculated one from the Open Quantum Materials Database"}, "ground_state": {"method": "r²SCAN+rVV10", "program": "dft", "energy_above_hull_meV_per_atom": 58, "magnetic_order": "none"}, "notes_on_the_results": {"notes": ["The gradients are for atoms at rest. Vzz is the tensor's principal value of largest size. A coupling is the size of eQVzz/h, for the isotope's tabulated quadrupole moment Q (Stone, IAEA, INDC(NDS)-0833, 2021, and for Bi arXiv:2503.19488). A site's number counts its element's sites in the structure's order.", "In 10²¹ V/m², Vzz comes out as −0.66 (asymmetry 0.00) at Sb. That isn't given as a value, since it changes much with the k-points.", "At Bi1, a coarser mesh of k-points changes the gradient by 22%.", "By Löwdin's projections in the DFT code, Bi1's p orbital along the axis of Vzz holds 1.05 electrons, and the two across it 1.02 each on average; Bi2's p orbital along the axis of Vzz holds 0.88 electrons, and the two across it 0.89 each on average. These counts move charge from anions to cations, so they compare only between sites with like neighbours, and to about 0.03 electron. In our tests an imbalance of under 0.2 electron followed the gradient poorly.", "At Te1, Te2 and Te3, a coarser mesh of k-points may change the gradient by up to a quarter, or by 0.04 × 10²¹ V/m² where it is small.", "The remaining notes are on the crystal's structure and ground state.", "Another structure of this formula, one from OQMD in space group P-3m1 too but with its atoms arranged differently, lies 51 meV per atom below the crystal.", "The ground state's bands, in r²SCAN+rVV10, touch or overlap only slightly, and that functional can close a real gap.", "Spin–orbit coupling takes the ground state's density of states at the Fermi level from 0.03 to 0.05 per eV per atom."]}, "run_times": {"this_property": ["r²SCAN+rVV10 single point with electric field gradients (12 atoms, 450 k-points): 2.3 min on 4 vCPUs (Intel Xeon).", "r²SCAN+rVV10 single point with electric field gradients on a coarser k-mesh as a check (12 atoms, 242 k-points): 53 s on 4 vCPUs (Intel Xeon).", "r²SCAN+rVV10 single point (12 atoms, 144 k-points): 36 s on 4 vCPUs (AMD EPYC).", "Together these used 15 vCPU-minutes."]}}